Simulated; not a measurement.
{"formula": "SrVN2", "space_group": "P2_1/c", "property": "surface energy and band edges", "of": {"face": "(1 0 0)", "termination": "Sr, with N at 0.48 Å beneath it as cut"}, "method": {"name": "r²SCAN on a slab, with HSE06 for the band edges that are marked so", "program": "dft", "known_error": "In our tests on ten faces, ionisation energies were on average 0.4 eV off in HSE06 and 0.8 in r²SCAN, and up to 1.1 and 1.7 too low (MgO), and seven faces' affinities 0.3 and 0.4 eV off on average, and up to 0.9 and 1.2; the surface energy is untested."}, "notes": ["The band edges given are the crystal's own.", "The surface stress is rough: in our test on one face of a metal, it went from 0.8 to 1.9 N/m with the mesh and the thickness.", "The cut breaks 28.8 Sr–N (2.86 to 3.02 Å) bonds per nm², for the two new faces together.", "The slab is bare and stoichiometric. A learned potential (PET-OMat) chose its cut and starting positions, from which r²SCAN relaxed it, with its middle held. A reconstruction may have been missed."], "caution": "Some of these results are doubtful; see the notes after them.", "structure": {"cell": {"a": 6.267, "b": 7.343, "c": 5.673, "beta": 113.61}, "sites": [["Sr", "4e", 0.1549, 0.0741, 0.3164], ["V", "4e", 0.38, 0.6438, 0.4295], ["N", "4e", 0.239, 0.7305, 0.1027], ["N", "4e", 0.2898, 0.0972, 0.9217]], "relaxed_in": "r²SCAN", "starting_structure": "a calculated one from the Alexandria database", "slab": {"atoms": 48, "thickness_A": 17.2, "surface_cell": {"a": 5.67, "b": 7.34, "gamma": 90.0}}}, "values": {"surface_energy_J_per_m2": 0.72, "ionisation_energy_eV": 2.11, "electron_affinity_eV": 1.65, "ionisation_energy_hse06_eV": 1.72, "electron_affinity_hse06_eV": 0.26, "work_function_eV": 1.93, "gap_at_face_eV": 0.0, "tensile_surface_stress_averaged_over_directions_N_per_m": 0.5, "outer_atoms_move_out_from_slab_middle_A": {"Sr": -0.09}}, "ground_state": {"method": "r²SCAN", "program": "dft", "energy_above_hull_meV_per_atom": 77, "magnetic_order": "none"}, "notes_on_the_results": {"notes": ["Those differ slightly, which adds to the error of any difference between the runs, and can by itself fail a check.", "The face has states of its own at the Fermi level. Moments or a larger reconstruction could open a gap and lower the energy.", "HSE06 was run on a mesh that is coarse for a slab with no gap, so its band edges are less sure.", "HSE06 changes the step in potential across the face by 1.0 eV, far more than usual, so its band edges are less sure.", "The remaining notes are on the crystal's structure and ground state.", "In r²SCAN, a gap as narrow as this crystal's is often half the real one, or less."]}, "run_times": {"this_property": ["The learned potential PET-OMat, first guess at the structure, which DFT may not use (16 atoms): 9 s on 4 vCPUs (AMD EPYC).", "The learned potential PET-OMat, screening and relaxations of candidate slabs, 3 runs (at most 128 atoms): from 2.3 min (1 face) to 11 min (13 faces) on 16 vCPUs (AMD EPYC), summing to 17 min.", "r²SCAN relaxation in a fixed cell, 9 runs (cell with vacuum): from 18 s (32 atoms, 35 k-points, 4 steps) to 6.6 min (80 atoms, 28 k-points, 7 steps) on 16 vCPUs, summing to 11 min.", "r²SCAN single point, 2 runs (80 k-points, cell with vacuum): 61 s (32 atoms) and 69 s (48 atoms) on 16 vCPUs.", "r²SCAN single point (32 atoms, 12 k-points, cell with vacuum): 1.8 min on 4 vCPUs (Intel Xeon).", "r²SCAN single point, 8 runs: from 14 s (48 atoms, 12 k-points, cell with vacuum) to 2.0 min (80 atoms, 60 k-points, cell with vacuum) on 16 vCPUs, summing to 7.3 min.", "r²SCAN single point (32 atoms, 12 k-points, cell with vacuum): 84 s on 4 vCPUs (Intel Xeon).", "HSE06 single point with band energies (16 atoms, 72 k-points, bands at 4 k-points): 25 s on 16 vCPUs (AMD EPYC).", "r²SCAN single point with band energies, 2 runs (16 atoms, bands at 1 k-point): 16 s (72 k-points) and 17 s (90 k-points) on 4 vCPUs (Intel Xeon).", "r²SCAN single point with band energies (48 atoms, 72 k-points, bands at 16 k-points, cell with vacuum): 89 s on 16 vCPUs (AMD EPYC).", "HSE06 single point (32 atoms, 12 k-points, cell with vacuum): 8.4 min on 16 vCPUs (AMD EPYC).", "HSE06 single point, 2 runs (12 k-points, cell with vacuum): 2.4 min (32 atoms) and 4.8 min (48 atoms) on 16 vCPUs (Intel Xeon).", "Together these used 15 vCPU-hours.", "These runs were for 3 cuts of its faces together."]}}